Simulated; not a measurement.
{"material": "monolayer InSe on Mg(0001)", "family": "contacts to monolayer semiconductors", "design": {"channel": "InSe", "contact": "Mg", "face": null}, "system": "monolayer InSe on Mg(0001)", "channel": "InSe", "contact": "Mg", "contact_structure": "hcp", "contact_face": "(0001)", "method": "One unstrained sheet on a slab of the contact, relaxed in r²SCAN+rVV10 by our DFT code, with 0.1 eV of Gaussian smearing, from a structure that the learned potential PET-MAD had chosen and relaxed. The free sheet's HSE06 band edges, with spin–orbit shifts from r²SCAN in VASP, are placed by the electrostatic potential at the sheet's innermost atoms. The values are the cells' weighted mean.", "check_against_measurements": {"summary": "Against published spectra of 18 monolayers on clean conductors (such as those of Bruix et al.), hole barriers were 0.20 eV off (root mean square, and 0.64 at worst), and the change from one channel to another 0.13 eV off, while three monolayer transistors' electron barriers (Xing et al. and Liu et al.) were 0.16 to 0.63 eV under the calculated ones. The change from one contact to another is much less sure: in those spectra it was 0.23 eV off, no better than predicting no change (0.20), and in devices, mostly of thicker flakes that were calculated as one sheet, it was 0.34 eV off against 0.42, a gain that rests on one laboratory's series, with only 5 of 14 large calculated changes measured at half their size or more. One more measured contact gave no result, as its relaxation didn't settle. A later comparison, with one spectrum each of MoSSe, WSSe, PtTe₂, phosphorene, arsenene and PbI₂ (such as that of Sakano et al.), was worse: their hole barriers were 0.38 eV off (0.73 for phosphorene), and a change of channel 0.41 eV, against 0.73 for predicting none. Beyond those, only the dichalcogenides of Mo and W, PtSe₂, InSe and GaSe were compared. The other properties, the metallic compounds and most of the other contacts weren't.", "properties": {"electron barrier": {"bar": "missed, with an error of 0.23 eV in a change of contact in spectra, against 0.20 for predicting no change, though it met the bar in devices and, over all the spectra, for a change of channel", "least_change_taken_as_resolved": "0.45 eV"}, "hole barrier": {"bar": "missed, with an error of 0.23 eV in a change of contact in spectra, against 0.20 for predicting no change, though it met the bar in devices and, over all the spectra, for a change of channel", "least_change_taken_as_resolved": "0.45 eV"}}, "failed": {"a barrier's change between two contacts, against spectra": "an error in a change of 0.23 eV, against a bar of 0.40 and 0.20 for predicting no change, though it beat that against devices"}}, "limits": "This is an ideal, clean and static contact to an undoped sheet, unlike a metal that is evaporated straight onto one. The free sheet's edges are moved rigidly, which leaves out the contact's screening of the gap and the mixing of their states. Barriers read from transistors can be far lower. Only Fe, Co and Ni have spin, and no charge density wave is looked for. The sheet can shift one thin slab's work function by up to about 0.3 eV.", "notes": ["a spacing that is marked as unreliable counted the atoms within 0.9 Å of the sheet's lowest, and the one beside it is of its whole lowest plane"], "caution": "Some of these results are doubtful; see the notes after them.", "definitions": "The electron barrier is the sheet's conduction edge less the Fermi level, and the hole barrier the Fermi level less its valence edge. The spacing is between the two facing planes of atoms. The work of separation parts the two without letting either relax.", "free_sheet": {"lattice_A": [4.007, 4.007], "ionisation_energy_eV": 6.473, "electron_affinity_eV": 4.061}, "values": {"electron_barrier_eV": 0.351, "hole_barrier_eV": 2.061, "work_function_of_slab_underside_eV": 3.853, "vacuum_level_change_on_adding_sheet_eV": 0.666, "rigid_work_of_separation_J_per_m2": 1.003, "spacing_between_outer_planes_A": 2.728}, "cells": [{"contact_thickness": "4 planes", "contact_strains": [0.0034, 0.0034], "area_A2": 166.87, "weight": 0.5, "values": {"electron_barrier_eV": 0.657, "hole_barrier_eV": 1.755, "work_function_of_slab_underside_eV": 3.818, "vacuum_level_change_on_adding_sheet_eV": 1.057, "rigid_work_of_separation_J_per_m2": 1.72, "spacing_between_outer_planes_A": 2.388}, "largest_force_eV_per_A": 0.015, "structure_from_learned_potential": {"cell_A": [[0.0, 13.881, 0.0], [-12.021, -6.941, 0.0], [0.0, 0.0, 30.085]], "symbols": ["In", "In", "Se", "Se", "In", "In", "Se", "Se", "In", "In", "Se", "Se", "In", "In", "Se", "Se", "In", "In", "Se", "Se", "In", "In", "Se", "Se", "In", "In", "Se", "Se", "In", "In", "Se", "Se", "In", "In", "Se", "Se", "In", "In", "Se", "Se", "In", "In", "Se", "Se", "In", "In", "Se", "Se", "Mg", "Mg", "Mg", "Mg", "Mg", "Mg", "Mg", "Mg", "Mg", "Mg", "Mg", "Mg", "Mg", "Mg", "Mg", "Mg", "Mg", "Mg", "Mg", "Mg", "Mg", "Mg", "Mg", "Mg", "Mg", "Mg", "Mg", "Mg", "Mg", "Mg", "Mg", "Mg", "Mg", "Mg", "Mg", "Mg", "Mg", "Mg", "Mg", "Mg", "Mg", "Mg", "Mg", "Mg", "Mg", "Mg", "Mg", "Mg", "Mg", "Mg", "Mg", "Mg", "Mg", "Mg", "Mg", "Mg", "Mg", "Mg", "Mg", "Mg", "Mg", "Mg", "Mg", "Mg", "Mg", "Mg", "Mg", "Mg", "Mg", "Mg", "Mg", "Mg", "Mg", "Mg", "Mg", "Mg"], "positions_A": [[-12.127, 5.482, 21.789], [-12.15, 5.465, 18.981], [-12.147, 7.828, 23.003], [-12.126, 7.742, 17.582], [-8.136, 5.49, 21.781], [-8.109, 5.476, 18.972], [-8.119, 7.828, 23.01], [-8.126, 7.754, 17.561], [-10.13, 8.965, 21.722], [-10.114, 8.952, 18.896], [-10.133, 11.292, 22.97], [-10.123, 11.217, 17.415], [-12.132, 12.432, 21.658], [-12.146, 12.348, 18.81], [-12.145, 14.724, 22.994], [-12.107, 14.737, 17.543], [-6.126, 8.964, 21.675], [-6.078, 8.982, 18.828], [-6.123, 11.275, 22.964], [-6.117, 11.246, 17.333], [-8.124, 12.436, 21.675], [-8.104, 12.348, 18.824], [-8.109, 14.73, 23.007], [-8.147, 14.725, 17.526], [-10.124, 15.911, 21.771], [-10.123, 15.843, 18.959], [-10.128, 18.211, 23.085], [-10.128, 18.19, 17.664], [-2.117, 8.96, 21.714], [-2.13, 8.933, 18.885], [-2.141, 11.266, 23.013], [-2.089, 11.263, 17.56], [-4.118, 12.431, 21.678], [-4.179, 12.419, 18.83], [-4.106, 14.742, 22.97], [-4.141, 14.729, 17.417], [-6.12, 15.902, 21.712], [-6.129, 15.852, 18.881], [-6.095, 18.214, 22.995], [-6.156, 18.2, 17.552], [-2.117, 15.906, 21.665], [-2.162, 15.915, 18.82], [-2.115, 18.219, 22.946], [-2.112, 18.184, 17.303], [-4.116, 19.374, 21.658], [-4.068, 19.355, 18.809], [-4.131, 21.676, 22.966], [-4.097, 21.673, 17.412], [-10.739, -3.992, 14.778], [-7.571, -3.654, 14.767], [-9.51, -1.1, 14.766], [-11.421, 1.455, 14.84], [-6.334, -0.738, 14.756], [-8.23, 1.804, 14.836], [-10.124, 4.381, 14.882], [-3.154, -0.339, 14.776], [-5.041, 2.172, 14.772], [-6.937, 4.719, 14.843], [-8.832, 7.308, 14.852], [0.014, 0.031, 14.857], [-1.872, 2.58, 14.738], [-3.783, 5.084, 14.732], [-5.674, 7.648, 14.772], [-0.656, 5.489, 14.73], [-2.557, 8.03, 14.771], [-4.43, 10.606, 14.761], [-1.282, 10.974, 14.852], [-10.967, -2.192, 12.216], [-7.803, -1.826, 12.216], [-9.702, 0.731, 12.216], [-11.6, 3.288, 12.216], [-6.538, 1.096, 12.216], [-8.436, 3.653, 12.216], [-10.334, 6.21, 12.216], [-3.374, 1.461, 12.216], [-5.272, 4.018, 12.216], [-7.171, 6.575, 12.216], [-9.069, -4.749, 12.216], [-0.211, 1.826, 12.216], [-2.109, 4.384, 12.216], [-4.007, 6.941, 12.216], [-5.905, 9.498, 12.216], [-0.844, 7.306, 12.216], [-2.742, 9.863, 12.216], [-4.64, -1.461, 12.216], [-1.476, 12.785, 12.216], [-10.756, -4.018, 9.615], [-7.592, -3.653, 9.615], [-9.491, -1.096, 9.615], [-11.389, 1.461, 9.615], [-6.327, -0.731, 9.615], [-8.225, 1.826, 9.615], [-10.123, 4.384, 9.615], [-3.164, -0.365, 9.615], [-5.062, 2.192, 9.615], [-6.96, 4.749, 9.615], [-8.858, 7.306, 9.615], [0.0, 0.0, 9.615], [-1.898, 2.557, 9.615], [-3.796, 5.114, 9.615], [-5.694, 7.671, 9.615], [-0.633, 5.479, 9.615], [-2.531, 8.036, 9.615], [-4.429, 10.594, 9.615], [-1.265, 10.959, 9.615], [-10.967, -2.192, 7.0], [-7.803, -1.826, 7.0], [-9.702, 0.731, 7.0], [-11.6, 3.288, 7.0], [-6.538, 1.096, 7.0], [-8.436, 3.653, 7.0], [-10.334, 6.21, 7.0], [-3.374, 1.461, 7.0], [-5.272, 4.018, 7.0], [-7.171, 6.575, 7.0], [-9.069, -4.749, 7.0], [-0.211, 1.826, 7.0], [-2.109, 4.384, 7.0], [-4.007, 6.941, 7.0], [-5.905, 9.498, 7.0], [-0.844, 7.306, 7.0], [-2.742, 9.863, 7.0], [-4.64, -1.461, 7.0], [-1.476, 12.785, 7.0]]}, "structure_after_dft": {"cell_A": [[0.0, 13.881, 0.0], [-12.021, -6.941, 0.0], [0.0, 0.0, 30.085]], "symbols": ["In", "In", "Se", "Se", "In", "In", "Se", "Se", "In", "In", "Se", "Se", "In", "In", "Se", "Se", "In", "In", "Se", "Se", "In", "In", "Se", "Se", "In", "In", "Se", "Se", "In", "In", "Se", "Se", "In", "In", "Se", "Se", "In", "In", "Se", "Se", "In", "In", "Se", "Se", "In", "In", "Se", "Se", "Mg", "Mg", "Mg", "Mg", "Mg", "Mg", "Mg", "Mg", "Mg", "Mg", "Mg", "Mg", "Mg", "Mg", "Mg", "Mg", "Mg", "Mg", "Mg", "Mg", "Mg", "Mg", "Mg", "Mg", "Mg", "Mg", "Mg", "Mg", "Mg", "Mg", "Mg", "Mg", "Mg", "Mg", "Mg", "Mg", "Mg", "Mg", "Mg", "Mg", "Mg", "Mg", "Mg", "Mg", "Mg", "Mg", "Mg", "Mg", "Mg", "Mg", "Mg", "Mg", "Mg", "Mg", "Mg", "Mg", "Mg", "Mg", "Mg", "Mg", "Mg", "Mg", "Mg", "Mg", "Mg", "Mg", "Mg", "Mg", "Mg", "Mg", "Mg", "Mg", "Mg", "Mg", "Mg", "Mg"], "positions_A": [[-12.114, 5.644, 21.626], [-12.197, 5.689, 18.832], [-11.984, 7.788, 23.123], [-12.534, 8.012, 17.531], [-8.023, 5.472, 21.623], [-7.947, 5.524, 18.829], [-8.038, 7.877, 22.694], [-8.365, 7.87, 17.622], [-10.172, 8.965, 21.554], [-10.828, 9.665, 18.879], [-10.093, 11.289, 22.892], [-9.652, 11.183, 16.666], [-12.247, 12.579, 21.916], [-12.477, 12.012, 19.174], [-12.142, 14.937, 23.114], [-12.058, 14.347, 17.526], [-5.979, 8.899, 21.416], [-6.105, 8.874, 18.586], [-6.112, 11.318, 22.459], [-6.114, 11.323, 17.383], [-8.274, 12.409, 21.413], [-8.244, 12.535, 18.584], [-8.124, 14.708, 22.684], [-7.983, 14.991, 17.616], [-10.219, 15.897, 21.62], [-10.216, 15.805, 18.826], [-10.118, 18.257, 22.783], [-10.12, 18.261, 17.679], [-2.047, 8.974, 21.545], [-2.32, 8.056, 18.87], [-2.17, 11.363, 22.69], [-1.999, 11.101, 17.621], [-4.084, 12.642, 21.416], [-3.998, 12.556, 18.586], [-4.143, 14.781, 22.889], [-4.465, 14.462, 16.678], [-6.113, 16.007, 21.54], [-5.159, 16.246, 18.875], [-6.229, 18.162, 23.112], [-5.763, 18.541, 17.527], [-1.946, 16.001, 21.918], [-2.305, 16.502, 19.175], [-2.104, 18.259, 23.337], [-2.107, 18.264, 16.33], [-4.134, 19.247, 21.91], [-3.514, 19.329, 19.168], [-4.096, 21.759, 22.885], [-4.224, 22.21, 16.675], [-10.77, -4.102, 14.716], [-7.666, -3.579, 14.94], [-9.425, -0.968, 14.734], [-11.403, 1.501, 14.914], [-6.224, -0.702, 14.945], [-8.246, 1.835, 14.98], [-10.122, 4.384, 14.944], [-3.086, -0.482, 14.736], [-5.125, 2.243, 14.717], [-6.984, 4.716, 14.916], [-8.852, 7.283, 14.981], [0.042, -0.007, 14.915], [-1.869, 2.406, 14.777], [-3.939, 5.163, 14.778], [-5.832, 7.661, 14.736], [-0.514, 5.582, 14.779], [-2.453, 8.066, 14.715], [-4.455, 10.49, 14.946], [-1.248, 10.974, 14.981], [-10.967, -2.192, 12.284], [-7.803, -1.826, 12.284], [-9.702, 0.731, 12.284], [-11.6, 3.288, 12.284], [-6.538, 1.096, 12.284], [-8.436, 3.653, 12.284], [-10.334, 6.21, 12.284], [-3.374, 1.461, 12.284], [-5.272, 4.018, 12.284], [-7.171, 6.575, 12.284], [-9.069, -4.749, 12.284], [-0.211, 1.826, 12.284], [-2.109, 4.384, 12.284], [-4.007, 6.941, 12.284], [-5.905, 9.498, 12.284], [-0.844, 7.306, 12.284], [-2.742, 9.863, 12.284], [-4.64, -1.461, 12.284], [-1.476, 12.785, 12.284], [-10.756, -4.018, 9.7], [-7.592, -3.653, 9.7], [-9.491, -1.096, 9.7], [-11.389, 1.461, 9.7], [-6.327, -0.731, 9.7], [-8.225, 1.826, 9.7], [-10.123, 4.384, 9.7], [-3.164, -0.365, 9.7], [-5.062, 2.192, 9.7], [-6.96, 4.749, 9.7], [-8.858, 7.306, 9.7], [0.0, 0.0, 9.7], [-1.898, 2.557, 9.7], [-3.796, 5.114, 9.7], [-5.694, 7.671, 9.7], [-0.633, 5.479, 9.7], [-2.531, 8.036, 9.7], [-4.429, 10.594, 9.7], [-1.265, 10.959, 9.7], [-10.967, -2.192, 7.098], [-7.803, -1.826, 7.098], [-9.702, 0.731, 7.098], [-11.6, 3.288, 7.098], [-6.538, 1.096, 7.098], [-8.436, 3.653, 7.098], [-10.334, 6.21, 7.098], [-3.374, 1.461, 7.098], [-5.272, 4.018, 7.098], [-7.171, 6.575, 7.098], [-9.069, -4.749, 7.098], [-0.211, 1.826, 7.098], [-2.109, 4.384, 7.098], [-4.007, 6.941, 7.098], [-5.905, 9.498, 7.098], [-0.844, 7.306, 7.098], [-2.742, 9.863, 7.098], [-4.64, -1.461, 7.098], [-1.476, 12.785, 7.098]]}}, {"contact_thickness": "5 planes", "contact_strains": [0.0034, 0.0034], "area_A2": 166.87, "weight": 0.5, "values": {"electron_barrier_eV": 0.045, "hole_barrier_eV": 2.367, "work_function_of_slab_underside_eV": 3.887, "vacuum_level_change_on_adding_sheet_eV": 0.275, "rigid_work_of_separation_J_per_m2": 0.285, "spacing_between_outer_planes_A": 3.068}, "largest_force_eV_per_A": 0.022, "structure_from_learned_potential": {"cell_A": [[0.0, 13.881, 0.0], [-12.021, -6.941, 0.0], [0.0, 0.0, 32.661]], "symbols": ["In", "In", "Se", "Se", "In", "In", "Se", "Se", "In", "In", "Se", "Se", "In", "In", "Se", "Se", "In", "In", "Se", "Se", "In", "In", "Se", "Se", "In", "In", "Se", "Se", "In", "In", "Se", "Se", "In", "In", "Se", "Se", "In", "In", "Se", "Se", "In", "In", "Se", "Se", "In", "In", "Se", "Se", "Mg", "Mg", "Mg", "Mg", "Mg", "Mg", "Mg", "Mg", "Mg", "Mg", "Mg", "Mg", "Mg", "Mg", "Mg", "Mg", "Mg", "Mg", "Mg", "Mg", "Mg", "Mg", "Mg", "Mg", "Mg", "Mg", "Mg", "Mg", "Mg", "Mg", "Mg", "Mg", "Mg", "Mg", "Mg", "Mg", "Mg", "Mg", "Mg", "Mg", "Mg", "Mg", "Mg", "Mg", "Mg", "Mg", "Mg", "Mg", "Mg", "Mg", "Mg", "Mg", "Mg", "Mg", "Mg", "Mg", "Mg", "Mg", "Mg", "Mg", "Mg", "Mg", "Mg", "Mg", "Mg", "Mg", "Mg", "Mg", "Mg", "Mg", "Mg", "Mg", "Mg", "Mg", "Mg", "Mg", "Mg", "Mg", "Mg", "Mg", "Mg", "Mg", "Mg", "Mg", "Mg", "Mg", "Mg", "Mg", "Mg", "Mg", "Mg", "Mg", "Mg", "Mg", "Mg"], "positions_A": [[-12.128, 5.476, 24.368], [-12.15, 5.462, 21.561], [-12.145, 7.82, 25.588], [-12.127, 7.742, 20.168], [-8.134, 5.484, 24.36], [-8.107, 5.471, 21.551], [-8.119, 7.819, 25.595], [-8.123, 7.753, 20.148], [-10.13, 8.959, 24.308], [-10.113, 8.948, 21.481], [-10.132, 11.284, 25.56], [-10.122, 11.216, 20.005], [-12.131, 12.424, 24.249], [-12.143, 12.343, 21.402], [-12.143, 14.718, 25.58], [-12.109, 14.73, 20.13], [-6.124, 8.958, 24.266], [-6.076, 8.98, 21.418], [-6.123, 11.268, 25.554], [-6.117, 11.242, 19.924], [-8.123, 12.428, 24.265], [-8.103, 12.342, 21.415], [-8.109, 14.724, 25.591], [-8.144, 14.718, 20.113], [-10.123, 15.902, 24.351], [-10.123, 15.838, 21.539], [-10.127, 18.204, 25.661], [-10.127, 18.186, 20.246], [-2.117, 8.952, 24.301], [-2.128, 8.93, 21.471], [-2.139, 11.259, 25.597], [-2.092, 11.258, 20.147], [-4.119, 12.424, 24.268], [-4.18, 12.416, 21.42], [-4.107, 14.735, 25.56], [-4.139, 14.724, 20.007], [-6.118, 15.895, 24.298], [-6.129, 15.849, 21.467], [-6.096, 18.207, 25.58], [-6.151, 18.195, 20.138], [-2.117, 15.899, 24.256], [-2.162, 15.909, 21.412], [-2.114, 18.212, 25.538], [-2.111, 18.18, 19.901], [-4.115, 19.368, 24.249], [-4.068, 19.354, 21.402], [-4.129, 21.669, 25.557], [-4.098, 21.668, 20.002], [-10.739, -3.992, 17.364], [-7.572, -3.654, 17.356], [-9.51, -1.098, 17.353], [-11.421, 1.456, 17.423], [-6.333, -0.738, 17.345], [-8.231, 1.805, 17.419], [-10.124, 4.381, 17.467], [-3.153, -0.34, 17.363], [-5.042, 2.172, 17.359], [-6.939, 4.719, 17.427], [-8.833, 7.307, 17.436], [0.015, 0.03, 17.442], [-1.871, 2.581, 17.329], [-3.783, 5.084, 17.321], [-5.675, 7.647, 17.359], [-0.656, 5.489, 17.32], [-2.557, 8.03, 17.357], [-4.43, 10.606, 17.349], [-1.282, 10.974, 17.436], [-10.967, -2.192, 14.804], [-7.803, -1.826, 14.804], [-9.702, 0.731, 14.804], [-11.6, 3.288, 14.804], [-6.538, 1.096, 14.804], [-8.436, 3.653, 14.804], [-10.334, 6.21, 14.804], [-3.374, 1.461, 14.804], [-5.272, 4.018, 14.804], [-7.171, 6.575, 14.804], [-9.069, -4.749, 14.804], [-0.211, 1.826, 14.804], [-2.109, 4.384, 14.804], [-4.007, 6.941, 14.804], [-5.905, 9.498, 14.804], [-0.844, 7.306, 14.804], [-2.742, 9.863, 14.804], [-4.64, -1.461, 14.804], [-1.476, 12.785, 14.804], [-10.756, -4.018, 12.211], [-7.592, -3.653, 12.211], [-9.491, -1.096, 12.211], [-11.389, 1.461, 12.211], [-6.327, -0.731, 12.211], [-8.225, 1.826, 12.211], [-10.123, 4.384, 12.211], [-3.164, -0.365, 12.211], [-5.062, 2.192, 12.211], [-6.96, 4.749, 12.211], [-8.858, 7.306, 12.211], [0.0, 0.0, 12.211], [-1.898, 2.557, 12.211], [-3.796, 5.114, 12.211], [-5.694, 7.671, 12.211], [-0.633, 5.479, 12.211], [-2.531, 8.036, 12.211], [-4.429, 10.594, 12.211], [-1.265, 10.959, 12.211], [-10.967, -2.192, 9.614], [-7.803, -1.826, 9.614], [-9.702, 0.731, 9.614], [-11.6, 3.288, 9.614], [-6.538, 1.096, 9.614], [-8.436, 3.653, 9.614], [-10.334, 6.21, 9.614], [-3.374, 1.461, 9.614], [-5.272, 4.018, 9.614], [-7.171, 6.575, 9.614], [-9.069, -4.749, 9.614], [-0.211, 1.826, 9.614], [-2.109, 4.384, 9.614], [-4.007, 6.941, 9.614], [-5.905, 9.498, 9.614], [-0.844, 7.306, 9.614], [-2.742, 9.863, 9.614], [-4.64, -1.461, 9.614], [-1.476, 12.785, 9.614], [-10.756, -4.018, 7.0], [-7.592, -3.653, 7.0], [-9.491, -1.096, 7.0], [-11.389, 1.461, 7.0], [-6.327, -0.731, 7.0], [-8.225, 1.826, 7.0], [-10.123, 4.384, 7.0], [-3.164, -0.365, 7.0], [-5.062, 2.192, 7.0], [-6.96, 4.749, 7.0], [-8.858, 7.306, 7.0], [0.0, 0.0, 7.0], [-1.898, 2.557, 7.0], [-3.796, 5.114, 7.0], [-5.694, 7.671, 7.0], [-0.633, 5.479, 7.0], [-2.531, 8.036, 7.0], [-4.429, 10.594, 7.0], [-1.265, 10.959, 7.0]]}, "structure_after_dft": {"cell_A": [[0.0, 13.881, 0.0], [-12.021, -6.941, 0.0], [0.0, 0.0, 32.661]], "symbols": ["In", "In", "Se", "Se", "In", "In", "Se", "Se", "In", "In", "Se", "Se", "In", "In", "Se", "Se", "In", "In", "Se", "Se", "In", "In", "Se", "Se", "In", "In", "Se", "Se", "In", "In", "Se", "Se", "In", "In", "Se", "Se", "In", "In", "Se", "Se", "In", "In", "Se", "Se", "In", "In", "Se", "Se", "Mg", "Mg", "Mg", "Mg", "Mg", "Mg", "Mg", "Mg", "Mg", "Mg", "Mg", "Mg", "Mg", "Mg", "Mg", "Mg", "Mg", "Mg", "Mg", "Mg", "Mg", "Mg", "Mg", "Mg", "Mg", "Mg", "Mg", "Mg", "Mg", "Mg", "Mg", "Mg", "Mg", "Mg", "Mg", "Mg", "Mg", "Mg", "Mg", "Mg", "Mg", "Mg", "Mg", "Mg", "Mg", "Mg", "Mg", "Mg", "Mg", "Mg", "Mg", "Mg", "Mg", "Mg", "Mg", "Mg", "Mg", "Mg", "Mg", "Mg", "Mg", "Mg", "Mg", "Mg", "Mg", "Mg", "Mg", "Mg", "Mg", "Mg", "Mg", "Mg", "Mg", "Mg", "Mg", "Mg", "Mg", "Mg", "Mg", "Mg", "Mg", "Mg", "Mg", "Mg", "Mg", "Mg", "Mg", "Mg", "Mg", "Mg", "Mg", "Mg", "Mg", "Mg", "Mg"], "positions_A": [[-12.128, 5.47, 24.524], [-12.136, 5.473, 21.736], [-12.137, 7.796, 25.777], [-12.132, 7.763, 20.382], [-8.136, 5.475, 24.523], [-8.13, 5.48, 21.734], [-8.129, 7.802, 25.771], [-8.144, 7.77, 20.372], [-10.138, 8.944, 24.489], [-10.13, 8.939, 21.699], [-10.127, 11.27, 25.741], [-10.134, 11.248, 20.357], [-12.134, 12.426, 24.473], [-12.125, 12.416, 21.685], [-12.138, 14.725, 25.77], [-12.113, 14.745, 20.375], [-6.136, 8.94, 24.467], [-6.124, 8.945, 21.676], [-6.125, 11.261, 25.726], [-6.123, 11.258, 20.355], [-8.128, 12.429, 24.462], [-8.129, 12.418, 21.67], [-8.115, 14.726, 25.762], [-8.138, 14.754, 20.363], [-10.128, 15.897, 24.518], [-10.127, 15.886, 21.729], [-10.13, 18.199, 25.812], [-10.131, 18.203, 20.415], [-2.112, 8.942, 24.484], [-2.109, 8.951, 21.693], [-2.127, 11.251, 25.769], [-2.089, 11.259, 20.369], [-4.109, 12.409, 24.465], [-4.117, 12.418, 21.673], [-4.116, 14.722, 25.741], [-4.124, 14.734, 20.357], [-6.12, 15.894, 24.482], [-6.132, 15.89, 21.69], [-6.116, 18.198, 25.772], [-6.149, 18.214, 20.377], [-2.108, 15.881, 24.477], [-2.122, 15.877, 21.689], [-2.116, 18.201, 25.741], [-2.118, 18.198, 20.381], [-4.128, 19.354, 24.475], [-4.127, 19.365, 21.686], [-4.129, 21.67, 25.742], [-4.114, 21.674, 20.359], [-10.75, -4.002, 17.276], [-7.581, -3.65, 17.26], [-9.503, -1.11, 17.267], [-11.42, 1.443, 17.364], [-6.33, -0.739, 17.253], [-8.229, 1.794, 17.368], [-10.124, 4.38, 17.424], [-3.171, -0.345, 17.278], [-5.052, 2.182, 17.264], [-6.931, 4.728, 17.368], [-8.828, 7.318, 17.381], [0.001, 0.035, 17.379], [-1.895, 2.574, 17.242], [-3.785, 5.105, 17.235], [-5.674, 7.666, 17.273], [-0.646, 5.475, 17.234], [-2.546, 8.031, 17.265], [-4.436, 10.601, 17.258], [-1.293, 10.975, 17.378], [-10.967, -2.192, 14.68], [-7.803, -1.826, 14.68], [-9.702, 0.731, 14.68], [-11.6, 3.288, 14.68], [-6.538, 1.096, 14.68], [-8.436, 3.653, 14.68], [-10.334, 6.21, 14.68], [-3.374, 1.461, 14.68], [-5.272, 4.018, 14.68], [-7.171, 6.575, 14.68], [-9.069, -4.749, 14.68], [-0.211, 1.826, 14.68], [-2.109, 4.384, 14.68], [-4.007, 6.941, 14.68], [-5.905, 9.498, 14.68], [-0.844, 7.306, 14.68], [-2.742, 9.863, 14.68], [-4.64, -1.461, 14.68], [-1.476, 12.785, 14.68], [-10.756, -4.018, 12.079], [-7.592, -3.653, 12.079], [-9.491, -1.096, 12.079], [-11.389, 1.461, 12.079], [-6.327, -0.731, 12.079], [-8.225, 1.826, 12.079], [-10.123, 4.384, 12.079], [-3.164, -0.365, 12.079], [-5.062, 2.192, 12.079], [-6.96, 4.749, 12.079], [-8.858, 7.306, 12.079], [0.0, 0.0, 12.079], [-1.898, 2.557, 12.079], [-3.796, 5.114, 12.079], [-5.694, 7.671, 12.079], [-0.633, 5.479, 12.079], [-2.531, 8.036, 12.079], [-4.429, 10.594, 12.079], [-1.265, 10.959, 12.079], [-10.967, -2.192, 9.484], [-7.803, -1.826, 9.484], [-9.702, 0.731, 9.484], [-11.6, 3.288, 9.484], [-6.538, 1.096, 9.484], [-8.436, 3.653, 9.484], [-10.334, 6.21, 9.484], [-3.374, 1.461, 9.484], [-5.272, 4.018, 9.484], [-7.171, 6.575, 9.484], [-9.069, -4.749, 9.484], [-0.211, 1.826, 9.484], [-2.109, 4.384, 9.484], [-4.007, 6.941, 9.484], [-5.905, 9.498, 9.484], [-0.844, 7.306, 9.484], [-2.742, 9.863, 9.484], [-4.64, -1.461, 9.484], [-1.476, 12.785, 9.484], [-10.756, -4.018, 6.876], [-7.592, -3.653, 6.876], [-9.491, -1.096, 6.876], [-11.389, 1.461, 6.876], [-6.327, -0.731, 6.876], [-8.225, 1.826, 6.876], [-10.123, 4.384, 6.876], [-3.164, -0.365, 6.876], [-5.062, 2.192, 6.876], [-6.96, 4.749, 6.876], [-8.858, 7.306, 6.876], [0.0, 0.0, 6.876], [-1.898, 2.557, 6.876], [-3.796, 5.114, 6.876], [-5.694, 7.671, 6.876], [-0.633, 5.479, 6.876], [-2.531, 8.036, 6.876], [-4.429, 10.594, 6.876], [-1.265, 10.959, 6.876]]}}], "notes_on_the_results": {"notes": ["the two cells' spacings differ by over 0.5 Å, so they are bound in unlike ways, and their mean is neither one's", "in the first cell, the atoms of the sheet's lowest plane differ in height by 1.3 Å, so the barriers are means over unlike places", "a bond in the sheet has changed by over 10%, so the barriers only say where the free sheet's edges would lie"]}, "run_times": ["starting structure from the learned potential PET-MAD, 2 runs (124 to 143 atoms): 55 s each on 16 vCPUs (AMD EPYC).", "r²SCAN+rVV10 relaxation in our DFT code, 3 runs (124 to 143 atoms): 1,225 to 3,510 s each on 60 vCPUs (AMD EPYC).", "r²SCAN+rVV10 single point in our DFT code, 2 runs (124 to 143 atoms): 264 to 320 s each on 60 vCPUs (AMD EPYC).", "r²SCAN+rVV10 single points on the whole and its two parts in our DFT code, 2 runs (124 to 143 atoms): 183 to 203 s each on 60 vCPUs (AMD EPYC)."]}